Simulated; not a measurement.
{"formula": "YNpO4(OH)2", "space_group": "P-1", "property": "Bader charges", "method": {"name": "r²SCAN, with Bader's analysis of the density", "program": "our DFT code", "known_error": "In our tests on over 100 crystals, our DFT code's and VASP's mean charges of an element differed by 0.01 e in the median, and by about 0.3 e at most, in perchlorates, where our DFT code's match a calculation with all the electrons."}, "notes": ["Sites are numbered by element in the order of the structure's list, and are given only where an element's atoms differ by 0.05 e or more.", "A Bader charge is not an oxidation state: in a salt it's usually smaller, and in an alloy it also counts how the atoms share the space.", "Our own script averages the atoms' charges, and gives any maximum of the density on a bond between two like atoms of a non-metal or metalloid to those atoms.", "The values leave out spin–orbit coupling.", "The remaining notes are on the crystal's structure and ground state.", "Where empty 5f levels set the gap, that in r²SCAN can be far narrower than a hybrid functional's, and we haven't tested it against measurement.", "With spin–orbit coupling a gap in r²SCAN is usually too narrow, so it needn't be nearer the real one than the gap without."], "values": {"mean_charges_e": {"Y": 2.34, "Np": 3.0, "O": -1.09, "H": 0.6}, "charges_of_unlike_sites_e": {"O1": -1.26, "O2": -1.01, "O3": -1.0}, "mean_basin_volumes_Å3": {"Y": 12.8, "Np": 13.4, "O": 15.5, "H": 2.4}}, "structure": {"cell": {"a": 5.108, "b": 5.291, "c": 5.906, "alpha": 63.22, "beta": 67.24, "gamma": 63.58}, "sites": [["Y", "1a", 0, 0, 0], ["Np", "1h", 0.5, 0.5, 0.5], ["O", "2i", 0.0764, 0.7502, 0.7461], ["O", "2i", 0.2762, 0.5763, 0.2701], ["O", "2i", 0.4037, 0.1428, 0.721], ["H", "2i", 0.1009, 0.2575, 0.2708]], "relaxed_in": "r²SCAN", "starting_structure": "a calculated one from the Alexandria database"}, "ground_state": {"method": "r²SCAN", "program": "our DFT code", "energy_above_hull_meV_per_atom": 41, "magnetic_order": "none"}, "run_times": {"this_property": ["Our DFT code, r²SCAN single point with Bader charges (10 atoms, 336 k-points): 5 s on 16 vCPUs (AMD EPYC)."]}}